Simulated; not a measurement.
{"formula": "NiRe2O8", "space_group": "C2/m", "property": "band gap", "method": {"name": "HSE06, without phonons or spin–orbit coupling, but for the values that name the coupling", "program": "dft", "known_error": "In our tests on 44 magnetic insulators of 3d metals, HSE06 missed the measured gap, mostly an edge of absorption, by 0.7 eV on average, and was usually too wide."}, "notes": ["The least direct gap is taken within one spin.", "HSE06's band edges were sought on its k-mesh, at points where the ground state's bands lie at or near their edges, and where its own levels pointed to a narrower gap. So a place that symmetry doesn't fix is usually taken from those bands, and is only rough.", "Excitations within a partly filled d shell can absorb light far below this gap.", "That is with the moments along c, and is only an estimate, since a magnet's band edges may be other states in the two methods.", "Coordinates of k are in the reciprocal axes of the conventional cell.", "The remaining notes are on the crystal's structure and ground state.", "r²SCAN+U+rVV10 can choose the wrong magnetic order, or give one to a crystal that really has none."], "caution": "The crystal's structure or ground state is in some doubt; see the notes after the results.", "values": {"band_gap_eV": 4.69, "gap_type": "indirect", "valence_top_at": "zone-boundary point k = (1, 0, −0.5)", "conduction_bottom_at": "zone-boundary point k = (1, 0, 0)", "least_direct_gap_eV": 4.84, "least_direct_gap_at": "near k = (0.84, 0, 0.28)", "band_gap_with_spin_orbit_eV": 4.66, "sizes_of_the_largest_moments_within_atomic_spheres_μB": {"Ni": 1.74}}, "structure": {"cell": {"a": 9.624, "b": 5.747, "c": 5.658, "beta": 91.65}, "sites": [["Ni", "2a", 0, 0, 0], ["Re", "4i", 0.3277, 0, 0.294], ["O", "4i", 0.1483, 0, 0.2579], ["O", "4i", 0.3623, 0, 0.5924], ["O", "8j", 0.1069, 0.2506, 0.8335]], "relaxed_in": "r²SCAN+U+rVV10 (U = 2.4 eV on Ni)", "starting_structure": "a calculated one from the Materials Project"}, "ground_state": {"method": "r²SCAN+U+rVV10", "program": "dft", "energy_above_hull_meV_per_atom": 0, "band_gap_eV": 3.78, "band_gap_with_spin_orbit_eV": 3.76, "magnetic_order": "ferromagnetic", "kind_of_order_is_decided_in_this_method": false}, "notes_on_the_results": {"notes": ["Both edges belong to the minority spin.", "The gap with spin–orbit coupling is HSE06's, less the 0.03 eV that the coupling takes from the gap in r²SCAN+U+rVV10 on this structure.", "The remaining notes are on the crystal's structure and ground state.", "The crystal's relaxation began in space group P-3 with 11 atoms in the primitive cell, and didn't keep that symmetry.", "The magnetic order is undecided, since an order that lay near or below parallel spins in rougher runs has no final run on this structure."]}, "run_times": {"this_property": ["HSE06 single point with band energies (11 atoms, 48 k-points, bands at 7 k-points, spin-polarised): 27 s on 16 vCPUs (AMD EPYC)."]}}